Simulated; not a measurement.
{"formula": "RbYO2", "space_group": "R-3m", "property": "point defect", "of": {"defect": "O vacancy"}, "method": {"name": "HSE06 supercell at one k-point, with the atoms held where r²SCAN left them after a search in PBEsol, and corrected for its size", "program": "VASP 6.6.1, with our DFT code for the band gap and the permittivities, and pydefect 0.10.1 for the correction", "known_error": "Seven anion vacancies' levels were 0.5 eV from measured ones on average."}, "notes": ["Charges from +2 to 0 were calculated, in a supercell of 48 atoms whose images lie 9.7 Å apart. There, at one mean-value k-point, away from Γ, VASP relaxed five defect structures with PBEsol, and then, with r²SCAN, the best at each charge that the defect held. A relaxation stops, often at its first step in the second functional, once it is predicted to gain under 4 meV more in the first or 8 meV in the second, and that gain is counted. One that runs out of steps may have up to 50 meV left. The size correction (after Kumagai and Oba) uses a static permittivity of 9.9 to 16.1 by axis.", "The remaining notes are on the crystal's structure and ground state.", "The gap in r²SCAN is typically 20 to 30% too narrow, by our tests."], "caution": "Some of these results are doubtful; see the notes after them.", "structure": {"cell": {"a": 3.482, "c": 19.517}, "sites": [["Rb", "3a", 0, 0, 0], ["Y", "3b", 0, 0, 0.5], ["O", "6c", 0, 0, 0.2253]], "relaxed_in": "r²SCAN", "starting_structure": "a calculated one from the Materials Project"}, "values": {"host_band_gap_eV": 5.16, "stable_charges": [2, 1, 0], "further_charges_may_be_stable": true, "transition_levels": [{"charges": "+2/+1", "above_valence_band_eV": 2.68, "below_conduction_band_eV": 2.48}, {"charges": "+1/0", "above_valence_band_eV": 4.16, "below_conduction_band_eV": 1.01}]}, "ground_state": {"method": "r²SCAN", "program": "our DFT code", "energy_above_hull_meV_per_atom": 0, "magnetic_order": "none"}, "notes_on_the_results": {"notes": ["VASP then ran HSE06 on three of the defect's structures and on the perfect cell, with the atoms held. Those are the states that were stable in r²SCAN or might become so, and the hybrid hasn't tested any other charge. The valence-band top is the perfect cell's highest level, moved by r²SCAN's step from its k-point to the true top, and the gap of 5.2 eV is HSE06's by our DFT code.", "As the Fermi level rises through the gap, the defect's charge goes from +2 to +1, then 0. (+2/+1) lies 2.68 eV above the valence-band top and 2.48 eV below the conduction-band bottom. (+1/0) lies 4.16 eV above the valence-band top and 1.01 eV below the conduction-band bottom. No negative state was found to be stable in the gap.", "Counting from the valence-band top, the study from r²SCAN's energies, in the same gap, has (+2/+1) at 2.65 eV; (+1/0) at 4.23 eV.", "At a charge of +2, its 3 nearest Y (at first 2.31 Å away) move about 0.25 Å outwards. At a charge of +1, with one unpaired electron and 83% of the atoms' spin on three Y and three Rb, its 3 nearest Y (at first 2.31 Å away) move about 0.1 Å outwards. At a charge of 0, its 3 nearest Y (at first 2.31 Å away) move about 0.05 Å outwards.", "No run was made at a negative charge, since the search stops where PBEsol shows no level of the defect's own for more electrons, so such a state isn't ruled out.", "HSE06 often makes so wide a gap too narrow, by a few tenths of an eV or, in the widest, by over 2 eV, so levels may lie further from one edge or both than is given, and one just inside the true gap may be missed.", "Another form of this crystal is 2 meV per atom lower, so this one may be unstable to a distortion that this supercell can't hold."]}, "run_times": {"this_property": ["Our DFT code, r²SCAN single point (4 atoms, 196 k-points): 5 s on 4 vCPUs (AMD EPYC).", "Our DFT code, HSE06 single point with band energies (4 atoms, 81 k-points, bands at 2 k-points): 13 s on 16 vCPUs (AMD EPYC).", "Our DFT code, r²SCAN single point with band energies (4 atoms, 432 k-points, bands at 4 k-points): 6 s on 4 vCPUs (AMD EPYC).", "Our DFT code, r²SCAN DFPT Γ-point phonons, permittivity and Born charges with their ground state (4 atoms, 196 k-points, further k-points of its own for the field's response): 11 s on 4 vCPUs (AMD EPYC 9R45).", "pydefect, finite-size charge corrections, 7 runs: 2 s each on 4 vCPUs, summing to 14 s.", "Its runs, timed or not, include those on the perfect crystal, and the semilocal search for the defect's structures."]}}